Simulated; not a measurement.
{"formula": "LiBa2ReO6", "space_group": "Fm-3m", "property": "lattice thermal conductivity", "of": {"temperature_K": 600}, "method": {"name": "the phonons' Boltzmann equation with three-phonon, four-phonon and isotope scattering, and wave-like tunnelling between branches, on forces from r²SCAN", "program": "The DFT code, phono3py 4.13 and FourPhonon 1.3, with our own scripts for the force constants", "known_error": "In our tests near 300 K, some in PBEsol, crystals that were too anharmonic for this method or had imaginary modes came out at 0.3 to 4 times the measured value."}, "notes": ["The crystal is taken as perfectly ordered, and any mixing of its elements on one kind of site, as in a solid solution, would usually lower the conductivity, and greatly if their masses differ widely.", "Wavevectors q are in the reciprocal axes of the conventional cell.", "The values leave out spin–orbit coupling.", "The remaining notes are on the crystal's structure and ground state.", "The gap in r²SCAN is typically 20 to 30% too narrow, by our tests."], "caution": "Some of these results are doubtful; see the notes after them.", "structure": {"cell": {"a": 8.123}, "sites": [["Li", "4a", 0, 0, 0], ["Ba", "8c", 0.25, 0.25, 0.25], ["Re", "4b", 0.5, 0.5, 0.5], ["O", "24e", 0.2685, 0, 0]], "relaxed_in": "r²SCAN", "starting_structure": "a calculated one from the Materials Project"}, "values": {"conductivity_W_per_m_K": null}, "ground_state": {"method": "r²SCAN", "program": "dft", "energy_above_hull_meV_per_atom": 0, "magnetic_order": "none"}, "notes_on_the_results": {"notes": ["The conductivity isn't settled, since at 600 K the calculated widths of its phonons are on average 11.6% of their frequencies, and we trust this perturbation theory only up to 8%. Without four-phonon scattering, whose calculated rates are unsure once they are so high, the mean width would be 5.1%. The fitted force constants give no imaginary phonon.", "The solution itself came to 1.58 W/(m K), as a mean over directions. That and the figures below may be far off, and count as no values. In our tests, crystals that were too anharmonic mostly came out at 0.4 to 0.9 times their measured conductivities, but CuI at 4 times. The force constants were fitted to the forces in 52 randomly displaced supercells, with Born charges found by perturbation theory with r²SCAN.", "The heat capacity is 2.90 MJ/(m³ K). In displacements as large as classical thermal motion's, the cubic forces are 24% of the harmonic ones. The strongest bonds set that figure, which says little of a loosely held atom. Over all the modes, most of which carry little heat, the phonons' widths are on average 11.6% of their frequencies, and would be 5.1% without four-phonon scattering. Four-phonon collisions make 23% of the scattering of those that carry the heat.", "Half of the heat is carried by phonons below 63 cm⁻¹, and nine tenths below 386, in a spectrum that reaches 810 and whose widest gap runs from 491 to 578. Half is carried by free paths of over 4.5 nm, in modes that hold 1.4% of the heat capacity. Half is carried by phonons that are faster than 2.3 km/s, and half by those that live longer than 2.3 ps. These medians follow whichever modes still carry the heat, so more scattering can raise them.", "By frequency, in steps of 50 cm⁻¹ from zero, the shares of the heat are 35, 33, 9, 6, 1, 2, 0, 4, 4 and 2%, with 4% above 500. By branch, counted from the lowest at each wavevector, the first 6 carry 20, 21, 24, 1, 3 and 5%, and the other 24 together 26%.", "These are the 8 modes with the largest shares of the heat on this mesh of 729 wavevectors, each with its number of equivalent wavevectors, its frequency, speed and lifetime, and their joint share: branch 3 at q = (1/9, 1/9, 1/9), ×8, 40 cm⁻¹, 4.9 km/s, 4.6 ps, 6.4%; branch 3 at q = (1/3, 1/9, 1/9), ×24, 69 cm⁻¹, 4.0 km/s, 2.5 ps, 5.1%; branch 3 at q = (2/9, 2/9, 0), ×12, 61 cm⁻¹, 4.2 km/s, 3.4 ps, 4.1%; branch 1 at q = (2/9, 0, 0), ×6, 28 cm⁻¹, 2.9 km/s, 12 ps, 4.1%; branch 2 at q = (2/9, 0, 0), ×6, 28 cm⁻¹, 2.9 km/s, 12 ps, 4.1%; branch 1 at q = (1/9, 1/9, 1/9), ×8, 19 cm⁻¹, 2.3 km/s, 12 ps, 3.8%; branch 2 at q = (1/9, 1/9, 1/9), ×8, 19 cm⁻¹, 2.3 km/s, 12 ps, 3.8%; branch 2 at q = (1/3, 1/9, 1/9), ×24, 42 cm⁻¹, 2.5 km/s, 3.3 ps, 2.4%. The modes nearest Γ also stand for the longer waves that the mesh misses, so their shares, and those of the lowest frequencies, depend on the mesh. The four-phonon rates are sampled at random, so the lifetime and share of a mode that is scattered mostly that way can be far off.", "It would be 26% higher without four-phonon scattering, the same with one isotope of each element, and the same by relaxation times. Tunnelling between modes gives 32% of it, or 0.51 W/(m K), which is left out of the shares of the heat above. Our own correction for the longest sound waves, which phono3py's mesh samples poorly, gives 8% of the conductivity. In grains of 100 nm, whose walls scatter every phonon, it is 1.47 W/(m K), or 93% as much. That includes 0.51 W/(m K) of tunnelling, which was calculated again with the walls' scattering added to the modes' widths. Of the heat in those grains, tunnelling aside, half is carried below 69 cm⁻¹ and nine tenths below 411, and the lowest three branches carry 62%. Tunnelling isn't calculated again for the mean values without four-phonon scattering and with one isotope of each element, but is held at 0.51 W/(m K).", "By the fitted force constants, the lowest optical mode at Γ is 115 cm⁻¹, with 100% of its kinetic energy on Ba; and the lowest mode of the waves that double the cell, at L, is 61 cm⁻¹, moving the atoms mostly across the wavevector, with 48% of its kinetic energy on Ba, 39% on Re and 13% on O. A mode can be low because its atoms are heavy, so these shares needn't show which atom is held most loosely.", "At 600 K its phonons are strongly damped. Heat then also shifts their frequencies, which is left out, and can change the value by a third or more.", "A separate calculation of its harmonic spectrum, by frozen waves, found no imaginary mode at its own wavevectors."]}, "run_times": {"this_property": ["Drawing of randomly displaced supercells: 1 s on 4 vCPUs (AMD EPYC).", "r²SCAN single point, 40 runs: from 11 s (30 atoms, 9 k-points) to 22 s (40 atoms, 12 k-points) on 4 vCPUs (AMD EPYC), summing to 12 min.", "r²SCAN single point, 16 runs (50 atoms): from 5 s to 10 s (both of those: 9 k-points) on 16 vCPUs (AMD EPYC), summing to 2.1 min.", "r²SCAN DFPT permittivity and Born charges with their ground state (10 atoms, 5×5×5 k-mesh, further k-points of its own for the field's response): 13 s on 4 vCPUs (AMD EPYC).", "phono3py and FourPhonon, phonon Boltzmann transport with three-phonon scattering and randomly sampled four-phonon processes, after a fit of force constants to given forces (10 atoms, 729 three-phonon q-points): 38 s on 16 vCPUs (Intel Xeon).", "Together these used 91 vCPU-minutes."]}}